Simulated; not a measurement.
{"formula": "PtGe2Te2Se2", "space_group": "C2/m", "property": "Seebeck coefficient against doping and temperature", "of": {"carriers": "electrons"}, "method": {"name": "Boltzmann equation at a constant relaxation time, on r²SCAN's bands with spin–orbit coupling and without rVV10", "program": "The DFT code and BoltzTraP2 26.3.1", "known_error": "In our tests on six undoped semimetals at 300 K, it had the wrong sign in four, and missed the measured coefficients by 9 to 177 μV/K. In later tests with the DFT code on ScAs and WSi₂, whose bands overlap by over 1 eV, it had the right signs, and missed their small coefficients by up to 7 μV/K. In our tests on 18 doped crystals with gaps under 1 eV in r²SCAN, it missed 76 measured coefficients by 24 μV/K in the median, and nine in ten by under 100."}, "notes": ["BoltzTraP2 interpolated the bands from 544 k-points that symmetry leaves distinct, and misses further points near the edges by about 1 meV.", "The undoped values hang on the gap, and the coefficient above all on the assumption that electrons and holes have the same relaxation time.", "Each mass is that of one parabolic band with as many electrons and the same conductivity or Seebeck coefficient. Those are of the electrons alone, and count the undoped crystal's own among them.", "The values without an axis are for grains of all orientations side by side. In so low a symmetry the axes are the conductivity's principal ones, which are found anew at each doping and temperature.", "While one sign of carrier conducts, the coefficient depends on how the relaxation time changes with energy, and not on its length. The second set of values has scattering in proportion to the density of states, which in doped crystals missed measurements by more, nearly always falling short, and sometimes had the wrong sign.", "Doping only moves the Fermi level in the static crystal's bands, which is crude at 10²¹ per cm³. Phonon drag and polarons are left out, and whether the crystal can be so doped or so heated isn't calculated.", "The remaining notes are on the crystal's structure and ground state.", "Without spin–orbit coupling, a narrow gap in r²SCAN+rVV10 of a compound of Sb, Te, Hg or Tl can be too wide as well as too narrow."], "caution": "Some of these results are doubtful; see the notes after them.", "values": {"net_doping_per_cm3": [1e+18, 1e+19, 1e+20, 1e+21], "seebeck_coefficient_microvolt_per_K": {"300 K": [-203, -139, -109, -48], "600 K": [-62, -177, -189, -87], "900 K": [-29, -62, -201, -116]}, "seebeck_coefficient_with_scattering_by_density_of_states_microvolt_per_K": {"300 K": [-148, -15, 32, -1], "600 K": [-114, -87, 12, -2], "900 K": [-71, -70, -34, 1]}, "seebeck_coefficient_by_axis_microvolt_per_K": {"best conducting": {"300 K": [-194, -130, -104, -40], "600 K": [-65, -168, -177, -75], "900 K": [-41, -71, -190, -103]}, "second": {"300 K": [-208, -137, -106, -56], "600 K": [-39, -164, -194, -101], "900 K": [-5, -41, -205, -131]}, "third": {"300 K": [-225, -169, -121, -50], "600 K": [-89, -211, -205, -89], "900 K": [-38, -75, -216, -117]}}, "conductivity_over_relaxation_time_1e18_per_ohm_m_s": {"300 K": [0.25, 1.5, 8.4, 52], "600 K": [1.2, 1.5, 7.3, 48], "900 K": [3.9, 4.0, 7.0, 42]}, "conductivity_over_relaxation_time_by_axis_1e18_per_ohm_m_s": {"best conducting": {"300 K": [0.42, 2.3, 12, 65], "600 K": [1.7, 2.2, 10, 59], "900 K": [5.1, 5.3, 9.3, 51]}, "second": {"300 K": [0.21, 1.3, 6.8, 48], "600 K": [1.1, 1.3, 6.2, 45], "900 K": [3.6, 3.7, 6.3, 41]}, "third": {"300 K": [0.12, 0.86, 6.3, 43], "600 K": [0.75, 1.0, 5.6, 40], "900 K": [2.9, 2.9, 5.4, 35]}}, "undoped_seebeck_coefficient_microvolt_per_K": {"300 K": -103, "600 K": -43, "900 K": -25}, "undoped_seebeck_coefficient_with_scattering_by_density_of_states_microvolt_per_K": {"300 K": -216, "600 K": -116, "900 K": -71}, "undoped_seebeck_coefficient_by_axis_microvolt_per_K": {"best conducting": {"300 K": -102, "600 K": -48, "900 K": -38}, "second": {"300 K": -94, "600 K": -19, "900 K": -1}, "third": {"300 K": -122, "600 K": -68, "900 K": -34}}, "undoped_conductivity_over_relaxation_time_1e18_per_ohm_m_s": {"300 K": 0.12, "600 K": 1.2, "900 K": 3.9}, "undoped_conductivity_over_relaxation_time_by_axis_1e18_per_ohm_m_s": {"best conducting": {"300 K": 0.2, "600 K": 1.7, "900 K": 5.1}, "second": {"300 K": 0.1, "600 K": 1.0, "900 K": 3.6}, "third": {"300 K": 0.057, "600 K": 0.74, "900 K": 2.9}}, "undoped_carriers_of_each_sign_per_cm3": {"300 K": 4.1e+17, "600 K": 7.1e+18, "900 K": 3.3e+19}, "fermi_level_above_the_conduction_band_bottom_eV": {"300 K": [0.01, 0.09, 0.2, 0.38], "600 K": [0.0, 0.03, 0.16, 0.36], "900 K": [0.0, 0.01, 0.1, 0.33]}, "conductivity_mass_in_electron_masses": {"300 K": [0.13, 0.19, 0.34, 0.54], "600 K": [0.28, 0.29, 0.39, 0.59], "900 K": [0.43, 0.43, 0.47, 0.66]}, "seebeck_mass_in_electron_masses": {"300 K": [0.14, 0.26, 0.86, 1.6], "600 K": [0.52, 0.58, 0.96, 1.5], "900 K": [0.98, 0.99, 1.1, 1.4]}, "highest_power_factor_over_relaxation_time_1e10_W_per_m_K2_s": {"300 K": 12, "600 K": 38, "900 K": 59}, "doping_at_that_power_factor_per_cm3": {"300 K": 8e+20, "600 K": 6e+20, "900 K": 7e+20}, "seebeck_coefficient_at_that_power_factor_microvolt_per_K": {"300 K": -53, "600 K": -108, "900 K": -139}, "with_a_coefficient_of_at_least_100_microvolt_per_K": {"highest_power_factor_over_relaxation_time_1e10_W_per_m_K2_s": {"300 K": 10}, "doping_at_that_power_factor_per_cm3": {"300 K": 1e+20}, "seebeck_coefficient_at_that_power_factor_microvolt_per_K": {"300 K": -100}}, "gap_of_these_bands_eV": 0.12}, "structure": {"cell": {"a": 11.452, "b": 3.821, "c": 9.067, "beta": 116.64}, "sites": [["Pt", "2a", 0, 0, 0], ["Ge", "4i", 0.2392, 0, 0.1893], ["Te", "4i", 0.4727, 0, 0.187], ["Se", "4i", 0.1878, 0, 0.6204]], "relaxed_in": "r²SCAN+rVV10", "starting_structure": "a calculated one from the Alexandria database"}, "ground_state": {"method": "r²SCAN+rVV10", "program": "dft", "energy_above_hull_meV_per_atom": 61, "magnetic_order": "none"}, "notes_on_the_results": {"notes": ["The undoped crystal's own electrons and holes change the coefficient by 10 μV/K or more up to 10¹⁸ per cm³ at 300 K, up to 10¹⁹ at 600 K and up to 10²⁰ at 900 K, and the second set's often at heavier doping and lower temperature too. Those values hang on the gap, and on giving electrons and holes the same relaxation time. r²SCAN usually makes a gap too narrow. HSE06 gives these bands a gap of 0.40 eV.", "The bands have a gap of 0.12 eV, against a gap of 0.15 eV without spin–orbit coupling. A narrow gap or an overlap can change much with the method, and these results with it.", "Within 0.3 eV of their bottom, the conduction bands have minima at Γ (one valley), at the zone-boundary point k = (0.5, 0.5, 0) (2 valleys, 0.15 eV higher) and at a point near k = (0.85, 0, −0.14) (2 valleys, 0.29 eV higher). Here k is in the reciprocal axes of the conventional cell. Valleys with a barrier of under 15 meV between them count as one.", "The highest power factor is sought among the dopings of 10¹⁷ to 10²¹ per cm³ that give the coefficient the carriers' own sign, and leave the Fermi level within 0.5 eV of the gap. At 300 K its coefficient is under 100 μV/K in size, so the carriers' own conduction of heat would leave a poor thermoelectric."]}, "run_times": {"this_property": ["r²SCAN single point, 2 runs (7 atoms): 11 s (60 k-points) and 18 s (240 k-points) on 4 vCPUs (AMD EPYC).", "r²SCAN single point with band energies (7 atoms, 135 k-points, bands at 232 k-points): 12 s on 16 vCPUs (AMD EPYC).", "r²SCAN single point with band energies, 3 runs (7 atoms, 135 k-points): from 12 s (bands at 10 k-points) to 13 s (bands at 25 k-points) on 4 vCPUs (AMD EPYC), summing to 38 s.", "r²SCAN+SOC single point with band energies, 4 runs (7 atoms, 108 k-points): from 12 s (bands at 25 k-points) to 52 s (bands at 223 k-points) on 16 vCPUs (Intel Xeon), summing to 2.2 min.", "BoltzTraP2, band interpolation and Boltzmann transport (7 atoms, 5 bands, 544 irreducible k-points): 28 s on 4 vCPUs (Intel Xeon).", "BoltzTraP2, band interpolation and search for valleys (7 atoms, 5 bands, 544 irreducible k-points): 24 s on 4 vCPUs (Intel Xeon).", "Together these used 47 vCPU-minutes."]}}